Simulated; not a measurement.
{"formula": "Bi2Cu(SeO3)4", "space_group": "P2_1/c", "property": "electronic permittivity and Born charges", "method": {"name": "HSE06 perturbation theory, with the ions held, on the structure from r²SCAN, in its magnetic order", "program": "dft", "known_error": "In our tests of HSE06 on 15 magnetic insulators, beside four in which it gave no value or didn't finish, the electronic permittivity was typically 6% from the measured one, and no crystal's mean error was much over 10%, except in two compounds of Eu, whose values were 20 and 51% too high."}, "notes": ["The indices and the reflectance, at normal incidence, hold well below the gap and above the vibrations, and the polarisability is by Clausius and Mossotti's relation. A single permittivity is a mean over directions, and the single index and the reflectance follow from the mean electronic permittivity. The principal indices are listed lowest first, and the birefringence is their spread.", "Tensors have x along a and y in the plane of a and b, and a Born tensor is that of the atom at its site's listed position, with a row for each direction of the field. An element's sites are numbered in the structure's order.", "The structure's stability wasn't tested in HSE06.", "The values leave out spin–orbit coupling.", "The remaining notes are on the crystal's structure and ground state.", "r²SCAN can choose the wrong magnetic order, or give one to a crystal that really has none."], "caution": "Some of these results are doubtful; see the notes after them.", "values": {"electronic_permittivity": 3.82, "refractive_index": 1.95, "principal_refractive_indices": [1.908, 1.951, 2.001], "birefringence": 0.094, "reflectance_below_the_gap": 0.104, "electronic_polarisability_Å3_per_formula_unit": 33.6, "electronic_permittivity_tensor": [[3.96, 0, 0.08], [0, 3.64, 0], [0.08, 0, 3.85]], "born_charges_e": [{"site": "Bi", "mean": 4.68, "tensor": [[4.88, 0.63, 0.33], [0.07, 4.09, -0.77], [0.28, 0.05, 5.07]]}, {"site": "Cu", "mean": 2.19, "tensor": [[2.45, -0.54, 0.49], [-0.51, 2.17, 0.8], [-0.15, 0.35, 1.96]]}, {"site": "Se1", "mean": 2.98, "tensor": [[3.17, -0.52, 0.31], [0.04, 2.25, 0.5], [0.52, 0.85, 3.51]]}, {"site": "Se2", "mean": 2.71, "tensor": [[2.83, -0.48, -0.6], [-0.62, 3.38, -0.29], [-0.4, -0.5, 1.93]]}, {"site": "O1", "mean": -2.0, "tensor": [[-2.9, -0.83, 0.4], [-0.31, -1.62, 0.42], [0.26, 1.33, -1.46]]}, {"site": "O2", "mean": -2.0, "tensor": [[-1.81, -0.57, -0.96], [-0.23, -1.24, -0.15], [-0.69, -0.87, -2.95]]}, {"site": "O3", "mean": -1.69, "tensor": [[-2.25, -0.61, -0.59], [-1.29, -1.64, -0.41], [-0.15, -0.05, -1.17]]}, {"site": "O4", "mean": -1.64, "tensor": [[-1.55, -0.4, 0.93], [-0.54, -1.66, 0.2], [0.46, -0.08, -1.72]]}, {"site": "O5", "mean": -2.0, "tensor": [[-2.84, -0.93, -0.28], [-0.23, -1.46, -0.21], [-0.52, -0.71, -1.69]]}, {"site": "O6", "mean": -2.15, "tensor": [[-0.75, 0.15, 0.21], [0.32, -3.19, 0.09], [0.32, -0.97, -2.5]]}]}, "structure": {"cell": {"a": 4.437, "b": 15.987, "c": 8.222, "beta": 95.18}, "sites": [["Bi", "4e", 0.4932, 0.2282, 0.9579], ["Cu", "2a", 0, 0, 0], ["Se", "4e", 0.0262, 0.6281, 0.8714], ["Se", "4e", 0.4494, 0.5707, 0.2569], ["O", "4e", 0.0509, 0.2194, 0.5239], ["O", "4e", 0.0724, 0.1496, 0.8265], ["O", "4e", 0.2084, 0.0245, 0.2143], ["O", "4e", 0.3291, 0.5714, 0.4476], ["O", "4e", 0.4064, 0.6499, 0.8856], ["O", "4e", 0.4583, 0.1764, 0.2389]], "relaxed_in": "r²SCAN", "starting_structure": "a calculated one from the Materials Project"}, "ground_state": {"method": "r²SCAN", "program": "dft", "energy_above_hull_meV_per_atom": 0, "magnetic_order": "antiferromagnetic", "kind_of_order_is_decided_in_this_method": false}, "notes_on_the_results": {"notes": ["Those differ slightly, which adds to the error of any difference between the runs, and can by itself fail a check.", "The field's k-mesh was a little too coarse. So HSE06's response is corrected by half of the change that PBEsol+U shows from that mesh to a converged one, since HSE06's electronic permittivity changed by about that share in our tests. Uncorrected, the mean electronic permittivity is 3.79.", "The remaining notes are on the crystal's structure and ground state.", "The magnetic order is undecided, since the lowest states are too close to rank with confidence.", "The gap depends on the order: in r²SCAN and on the same k-points, another state, with a net moment of 1.0 μB per formula unit, has a gap that is 0.12 eV narrower.", "Without a U, the gap in r²SCAN of a compound with moments on an open d shell can be several times too narrow."]}, "run_times": {"this_property": ["HSE06 single point (38 atoms, 8 k-points, spin-polarised): 89 s on 16 vCPUs (AMD EPYC).", "HSE06 DFPT permittivity and Born charges with their ground state (38 atoms, 8 k-points, spin-polarised): 50 min on 32 vCPUs (AMD EPYC).", "PBEsol+U single point, 3 runs (38 atoms, spin-polarised): from 16 s (16 k-points) to 52 s (72 k-points) on 16 vCPUs (AMD EPYC), summing to 85 s.", "PBEsol+U search for the lowest filling of the orbitals (38 atoms, 6 k-points, spin-polarised, light settings): 45 s on 4 vCPUs (AMD EPYC).", "PBEsol+U single point with band energies, 3 runs (38 atoms, 72 k-points, spin-polarised): from 49 s (bands at 15 k-points) to 86 s (bands at 59 k-points) on 16 vCPUs (AMD EPYC), summing to 3.6 min.", "PBEsol+U DFPT permittivity and Born charges with their ground state (38 atoms, 8 k-points, spin-polarised): 6.9 min on 16 vCPUs (AMD EPYC).", "PBEsol+U DFPT permittivity and Born charges with their ground state (38 atoms, 36 k-points, further k-points of its own for the field's response, spin-polarised): 4.9 min on 16 vCPUs (AMD EPYC).", "Together these used 32 vCPU-hours."]}}